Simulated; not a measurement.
{"formula": "RhF5", "space_group": "C2/c", "property": "band gap and magnetic moments under pressure", "method": {"name": "r²SCAN+rVV10, from cells of slightly less and more volume with the shape and atoms relaxed, at 0 K", "program": "dft", "known_error": "In our tests of r²SCAN on nine mostly stiff crystals without moments, the gap's dE/d ln V was on average 1.0 eV from the measured one and its dE/dP 7 meV per GPa, though a soft crystal's error per GPa can be many times that, and those tests say nothing of a magnet's slopes."}, "notes": ["Its molecules, chains or layers are only weakly bound to one another, so the modulus, and any slope per GPa, is rough.", "The remaining notes are on the crystal's structure and ground state.", "Without a U, the gap in r²SCAN+rVV10 of a compound with moments on an open d shell can be several times too narrow.", "r²SCAN+rVV10 can choose the wrong magnetic order, or give one to a crystal that really has none."], "caution": "Some of these results are doubtful; see the notes after them.", "values": {"gap_slope_with_pressure_meV_per_GPa": -12.7, "gap_slope_with_log_volume_eV": 0.29, "least_direct_gap_slope_with_log_volume_eV": 0.18, "log_moment_slope_with_log_volume": 0.11, "hydrostatic_bulk_modulus_GPa": 22.4}, "structure": {"cell": {"a": 9.41, "b": 4.805, "c": 7.092, "beta": 112.27}, "sites": [["Rh", "4a", 0, 0, 0], ["F", "4e", 0, 0.1729, 0.25], ["F", "8f", 0.0952, 0.3147, 0.9537], ["F", "8f", 0.1911, 0.1445, 0.6386]], "relaxed_in": "r²SCAN+rVV10", "starting_structure": "a calculated one from the Alexandria database"}, "ground_state": {"method": "r²SCAN+rVV10", "program": "dft", "energy_above_hull_meV_per_atom": 39, "band_gap_eV": 0.27, "magnetic_order": "antiferromagnetic"}, "notes_on_the_results": {"notes": ["With 1% less and more volume (steps of 0.01 in ln V), and the shape and atoms relaxed, in the same magnetic order, the pressure changes by +0.24 and −0.21 GPa, which is a bulk modulus of 22.4 GPa. Each 1% of volume changes a by 0.41%, b by 0.45% and c by 0.09%, and the angles too.", "The r²SCAN+rVV10 gap changes by −3 meV when squeezed and by +3 meV when stretched, so dE/d ln V is 0.29 eV and dE/dP is −12.7 meV per GPa.", "The least direct gap changes by −2 meV when squeezed and by +2 meV when stretched, so its dE/d ln V is 0.18 eV and its dE/dP is −8.1 meV per GPa.", "The integral of the spin density's size, which is 0.34 μB per atom, changes by −0.12% when squeezed and by +0.11% when stretched, so d ln m/d ln V is 0.11.", "A slope of under 1 eV in the volume is within the method's error, so even its sign is unsure.", "The remaining notes are on the crystal's structure and ground state.", "The crystal lies 39 meV per atom above another structure of this formula, a measured one (COD 4343680) in space group P2_1/c.", "The ground state leaves out spin–orbit coupling, which is strong on Rh, and can change or remove the moments, and with them the order and any gap."]}, "run_times": {"this_property": ["r²SCAN+rVV10 relaxation in a fixed cell, 7 runs (24 atoms, 140 k-points, spin-polarised): from 14 s (1 step) to 58 s (5 steps) on 16 vCPUs, summing to 4.2 min.", "r²SCAN+rVV10 single point with band energies, 3 runs (24 atoms, 140 k-points, bands at 152 k-points, spin-polarised): 30 to 43 s each on 16 vCPUs, summing to 1.9 min.", "Together these used 97 vCPU-minutes."]}}